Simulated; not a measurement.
{"formula": "TiCoNiSi", "space_group": "F-43m", "property": "optical response and colour of a metal", "method": {"name": "r²SCAN", "program": "dft", "known_error": "In our tests on 21 metals, its reflectance near 633 nm missed the measured one by 4 percentage points in the median, but by 19 to 28 in copper, TiN and AuAl₂, and in an earlier test by 38 in VN."}, "notes": ["The spectrum is that of independent particles, without local fields or spin–orbit coupling. The free electrons' damping isn't calculated, but taken as 0.1 eV. The transitions between bands are smeared by 0.1 eV, and their lifetimes, which would smooth peaks and dips, are left out.", "A reflectance is a flat surface's at normal incidence, and the colour is that of its mirror reflection in daylight. They and ε are means over polarisations. The film is free-standing and has that mean ε, and the sunlight is AM1.5G. The sphere is far smaller than the wavelength, and a value for a range is a mean over photon energy. The dip is the lowest clear local minimum from 390 to 750 nm, and its place is only rough.", "These are the figures of the magnetic order that is given, and can change much with that order. The plasma energy and colour can be far off if the moments are false. Its magnetic order, with its orbitals, has less symmetry than the structure, and so adds to any difference between polarisations. Domains, or warmth, would average that part out.", "The lowest plasmon is taken as the first energy at which ε₁ rises through zero with an ε₂ under 2, or under 5 if that zero is sharp. The strongest peak of energy loss can lie far higher. Over 8 eV ε₁ often grazes zero, so the plasmon can be many eV wide, and another zero could have counted. Its energy hasn't been tested against measurement.", "The remaining notes are on the crystal's structure and ground state.", "r²SCAN puts the magnetic metals Cr, Fe and Co too low in energy beside many of their compounds, so one that has been made can seem unstable, most of all where that element is among its competing phases.", "r²SCAN can give a metal moments that are too large, or that the real one lacks, and can choose the wrong order."], "caution": "The crystal's structure or ground state is in some doubt; see the notes after the results.", "values": {"unscreened_plasma_energy_of_free_electrons_eV": 1.33, "polarisation_of_plasmon_and_onset": "in the direction in which the crystal conducts best", "lowest_plasmon_eV": 19.07, "interband_onset_eV": null, "reflectance_percent": {"450 nm": 46, "550 nm": 42, "633 nm": 38, "650 nm": 40}, "permittivity_at_633_nm": {"ε1": 7.0, "ε2": 11}, "dip_in_reflectance": {"wavelength_nm": 620, "reflectance_percent": 38}, "interband_ε2": {"0.5 eV": 41, "0.75 eV": 45, "1 eV": 53, "1.25 eV": 24, "1.5 eV": 18, "2 eV": 11, "3 eV": 19, "5 eV": 13}, "colour_CIELAB": {"L*": 70, "a*": -1, "b*": -5, "C*": 5}, "sunlight_absorbed_by_an_opaque_piece_percent": 49, "daylight_through_a_10_nm_film_percent": 31, "width_of_hyperbolic_range_eV": null, "absorption_of_a_small_sphere_in_water_um2_per_um3": {"400 to 700 nm": 9.2, "700 to 1350 nm": 6.0}, "mean_interband_ε2_from_800_to_2500_nm": 37}, "structure": {"cell": {"a": 5.741}, "sites": [["Ti", "4a", 0, 0, 0], ["Co", "4c", 0.25, 0.25, 0.25], ["Ni", "4d", 0.75, 0.75, 0.75], ["Si", "4b", 0.5, 0.5, 0.5]], "relaxed_in": "r²SCAN", "starting_structure": "a calculated one from the Open Quantum Materials Database"}, "ground_state": {"method": "r²SCAN", "program": "dft", "energy_above_hull_meV_per_atom": 116, "magnetic_order": "antiferromagnetic"}, "notes_on_the_results": {"notes": ["The free electrons' plasma energy is 1.33 eV (1.5 at 45° from b, 1.5 at 35° from a and 0.8 at 55° from c). The plasmon is given for light polarised in the direction in which the crystal conducts best. That polarisation's ε₁ first rises through zero at 0.35 eV, but with an ε₂ of 68 that is too damped to count as a plasmon. The lowest zero that is sharp, or has little loss, is the plasmon at 19.07 eV.", "Up to 8 eV, the mean ε₂ of the transitions between bands has local peaks of 71 at 0.9 eV and 22 at 3.4 eV. For light polarised in the direction in which the crystal conducts best, the ε₂ of the transitions between bands is already over 1 at 0.3 eV, the lowest energy that is looked at, so no onset is given. A clear window, in which it stays under 1 just above the plasmon, is looked for only where the plasmon lies under 5 eV.", "At 633 nm, depending on the polarisation, the reflectance runs from 36 to 42%, a contrast of 5 points by the unrounded values.", "Between 0.5 and 5 eV, a small sphere of it in water absorbs with its most prominent peak at 1.88 eV, where its cross-section for each volume is 11 μm² per μm³ and ε is 4.4 + 11i for the polarisation that absorbs most. By 5 eV that cross-section has risen further, to 41. The sphere's plasmon needs ε₁ near −3.5 and a small ε₂.", "From 1.09 eV to 1.31 eV, ε₁ is negative for one polarisation and positive for another, and that is the widest of several such stretches. But to count as hyperbolic it has to be larger in size than ε₂ in both, and no such range is 0.05 eV wide. Within that stretch it comes nearest at 1.20 eV, where ε is −5.5 + 23i at 35° from c and 6.3 + 27i at 55° from b.", "The order of its spins splits polarisations that the structure makes alike, so its contrast between polarisations and any hyperbolic range may owe something to that order, and aren't given as values.", "The remaining notes are on the crystal's structure and ground state.", "In its magnetic order, a distortion strains the crystal by up to 0.7% and shifts atoms by up to 0.04 Å, which is averaged out in the structure that is given."]}, "run_times": {"this_property": ["r²SCAN single point with independent-particle optics (8 atoms, 864 k-points, 114 bands, k·p interpolation between the k-points, spin-polarised): 3.3 min on 4 vCPUs (AMD EPYC)."]}}